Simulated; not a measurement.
{"formula": "La6PdAu2C", "space_group": "P2_1/c", "property": "relaxed structure and formation energy", "method": {"name": "r²SCAN", "program": "our DFT code", "known_error": "On alloys and other crystals with few anions or none in our tests, it missed measured formation enthalpies by 0.05 eV per atom and volumes by 1.5% on average. Its competing phases and elements may have used any of our builds. Put on one zero, their energies agreed within 0.13 meV per atom in nine of ten, but about one magnetic run in fifty ended in another state."}, "notes": ["A learned potential took the relaxation's first steps, and DFT finished it. No distortion of lower symmetry was looked for, except any that an order of spins or orbitals brings, so the crystal may be unstable against one.", "The values with spin–orbit coupling rest on a further run, with no atom moved. All the others leave it out. In our tests on six compounds, our DFT code and VASP differed by 0.01 eV per atom on average in the coupling's effect on the formation energy.", "The hull is built from a list of measured and predicted phases of these elements, in the same method. Most of those were relaxed by a learned potential and then loosely by DFT, which in a few left the potential's cell as it was.", "In our tests the cohesive energies of 22 transition metals missed by 0.4 eV per atom on average, and a compound carries its elements' errors in proportion.", "The states at the Fermi level are averaged over about 0.1 eV.", "A label such as La1 counts that element's sites, in the structure's order.", "Our list of phases has no other structure of this formula, so none was compared."], "values": {"formation_energy_eV_per_atom": -0.564, "energy_above_hull_meV_per_atom": 47, "cohesive_energy_eV_per_atom": 4.78, "band_gap_eV": 0.0, "states_at_fermi_level_per_eV_per_atom": 0.94, "unenhanced_sommerfeld_coefficient_mJ_per_K2_per_mol_of_atoms": 2.22, "density_g_per_cm3": 7.67, "volume_Å3_per_atom": 29.12, "magnetic_order": "none", "formation_energy_with_spin_orbit_eV_per_atom": -0.578, "band_gap_with_spin_orbit_eV": 0.0, "states_at_fermi_level_with_spin_orbit_per_eV_per_atom": 0.94, "dimensions_of_bonding": 3, "is_polar": false, "nearest_neighbours_Å": {"La–C": 2.61, "La–Pd": 2.94, "La–Au": 3.1}, "neighbours": {"La1": "1 C at 2.67 Å, 1 Pd at 2.99 Å, 2 Au at 3.11 and 3.15 Å and 4 La (1 at 3.69, 1 at 3.70 and 2 at 3.78 Å)", "La2": "1 C at 2.61 Å, 1 Pd at 2.98 Å, 3 Au (1 at 3.10, 1 at 3.15 and 1 at 3.96 Å) and 10 La at 3.66 to 4.24 Å", "La3": "1 C at 2.62 Å, 1 Pd at 2.94 Å, 3 Au (1 at 3.14, 1 at 3.33 and 1 at 3.60 Å) and 10 La at 3.66 to 4.24 Å", "Pd": "6 La (2 at 2.94, 2 at 2.98 and 2 at 2.99 Å) [octahedron]", "Au": "8 La at 3.10 to 3.96 Å", "C": "6 La (2 at 2.61, 2 at 2.62 and 2 at 2.67 Å) [CLa₆ octahedron]"}, "lowest_mixture_of_other_formulas": [{"formula": "La5Au2C2", "space_group": "Pbam", "share_of_atoms": 0.45, "formation_energy_eV_per_atom": -0.554, "structure_is_by_analogy": true}, {"formula": "La2Au", "space_group": "Pnma", "share_of_atoms": 0.3, "formation_energy_eV_per_atom": -0.632, "structure_is_from": "the Materials Project"}, {"formula": "LaPd", "space_group": "Cmcm", "share_of_atoms": 0.125, "formation_energy_eV_per_atom": -0.844, "structure_is_from": "the Materials Project"}, {"formula": "La7Pd3", "space_group": "P6_3mc", "share_of_atoms": 0.125, "formation_energy_eV_per_atom": -0.534, "structure_is_from": "the Materials Project"}], "energy_above_that_mixture_meV_per_atom": 47}, "structure": {"cell": {"a": 7.061, "b": 7.737, "c": 12.72, "beta": 123.04}, "sites": [["La", "4e", 0.1398, 0.0365, 0.267], ["La", "4e", 0.2645, 0.6736, 0.0669], ["La", "4e", 0.3953, 0.207, 0.0588], ["Pd", "2a", 0, 0, 0], ["Au", "4e", 0.3072, 0.0942, 0.7604], ["C", "2d", 0.5, 0, 0.5]], "relaxed_in": "r²SCAN", "before_relaxation": {"source": "a calculated one from the Alexandria database", "space_group": "P2_1/c", "cell": {"a": 6.978, "b": 7.828, "c": 12.731, "beta": 122.97}, "sites": [["La", "4e", 0.1404, 0.0377, 0.268], ["La", "4e", 0.2554, 0.6699, 0.0633], ["La", "4e", 0.4008, 0.2076, 0.0585], ["Pd", "2a", 0, 0, 0], ["Au", "4e", 0.3122, 0.0978, 0.7598], ["C", "2d", 0.5, 0, 0.5]]}}, "notes_on_the_results": {"notes": ["The formation energy is relative to double hcp La, fcc Pd (ferromagnetic in r²SCAN, unlike the real metal; the moments lower that metal by about 10 meV per Pd atom), fcc Au and graphite.", "No lower state came from starting with parallel or opposed spins."]}, "run_times": {"relaxation_and_ground_state": ["The learned potential PET-MAD, first guess at the structure, which DFT may not use (20 atoms): 22 s on 4 vCPUs (AMD EPYC).", "Our DFT code, r²SCAN single point, 22 runs (20 atoms): from 12 s (60 k-points, light settings) to 2.0 min (60 k-points, spin-polarised, light settings) on 16 vCPUs, summing to 22 min.", "Our DFT code, r²SCAN relaxation (20 atoms, 72 k-points, 8 steps): 32 s on 16 vCPUs (AMD EPYC).", "Our DFT code, r²SCAN single point with band energies (20 atoms, 90 k-points, bands at 149 k-points): 81 s on 16 vCPUs (Intel Xeon).", "Our DFT code, r²SCAN single point with density of states (20 atoms, 36 k-points, 288-point k-mesh for the density of states): 44 s on 16 vCPUs (Intel Xeon).", "Our DFT code, r²SCAN+SOC single point with density of states (20 atoms, 36 k-points, 288-point k-mesh for the density of states): 3.6 min on 16 vCPUs (Intel Xeon).", "Together these used 7.5 vCPU-hours."]}}